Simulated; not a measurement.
{"formula": "BiO(IO3)", "space_group": "Pca2_1", "property": "relaxed structure and ground state", "method": {"name": "optB88-vdW", "program": "VASP 6.6.1", "in_general": "The crystal is relaxed with density functional theory in VASP, a plane-wave PAW code, using optB88-vdW, a nonlocal van der Waals functional, with spin. DFT starts from a learned potential's guess (PET-MAD or PET-OMat) where that lies near the starting structure, and from the starting structure too where the guess goes far. A few collinear magnetic orders are tried wherever a moment survives, and the relaxation keeps the starting symmetry unless such an order lowers it. All this is at 0 K, for perfectly ordered crystals, without zero-point energy, spin–orbit coupling or a Hubbard U. VASP gives the energies, forces and stresses, and our own optimiser moves the atoms and the cell, with the stress corrected for the finite cutoff.", "caveats": ["Spin–orbit coupling, which is left out, may narrow this gap. In our tests on 266 insulators with bismuth, pooled over methods from PBE and r²SCAN to hybrids and G₀W₀, it took 0.45 eV off the gap in the median, and up to 1.7."]}, "structure": {"cell": {"a": 5.673, "b": 11.106, "c": 5.75}, "sites": [["Bi", "4a", 0.0147, 0.1104, 0], ["I", "4a", 0.0014, 0.3687, 0.4794], ["O", "4a", 0.118, 0.2191, 0.3876], ["O", "4a", 0.1525, 0.7015, 0.2317], ["O", "4a", 0.2419, -0.001, 0.739], ["O", "4a", 0.2417, 0.4346, 0.1353]], "relaxed_in": "optB88-vdW", "starting_structure": "a measured one from the Crystallography Open Database", "before_relaxation": {"space_group": "Pca2_1", "cell": {"a": 5.658, "b": 11.039, "c": 5.748}, "sites": [["Bi", "4a", 0.0209, 0.1104, 0], ["I", "4a", 0.0023, 0.3671, 0.4755], ["O", "4a", 0.1206, 0.2196, 0.3801], ["O", "4a", 0.152, 0.7021, 0.2179], ["O", "4a", 0.2336, 0.0032, 0.7279], ["O", "4a", 0.2474, 0.4328, 0.1276]]}}, "values": {"volume_Å3_per_atom": 15.09, "density_g_per_cm3": 7.33, "formation_energy_eV_per_atom": -0.918, "band_gap_eV": 2.32, "least_direct_gap_eV": 2.53, "magnetic_order": "none"}, "measured": ["Measured at an unlisted temperature: a = 5.658 Å, b = 11.039 Å and c = 5.748 Å (Nguyen et al., Journal of the American Chemical Society, 2011; COD 4106584). The relaxed volume is 0.9% larger. In the measured cell, the relaxed fractional coordinates put every atom within 0.07 Å of its measured place."], "notes_on_the_results": {"notes": ["Relaxed BiO(IO₃): space group Pca2_1, 24 atoms in the primitive cell, 15.09 Å³ per atom, 7.33 g/cm³", "Neighbours: Bi has 7 O at 2.31 to 2.76 Å [1 more O at 3.22 Å]. I has 3 O at 1.86 Å [IO₃ trigonal pyramid]. O1 has 1 I at 1.86 Å and 2 Bi at 2.49 and 2.60 Å. O2 has 1 I at 1.86 Å and 1 Bi at 2.76 Å (I–O–Bi 126°). O3 has 4 Bi at 2.31 to 2.47 Å. O4 has 1 I at 1.86 Å. The shortest Bi–Bi distance is 3.75 Å.", "The strongest bonds, judged by their lengths, form layers, and the shortest contact between those is I–O at 2.73 Å.", "Formation energy: −0.918 eV per atom, from rhombohedral Bi (space group R-3m), solid I₂ (space group Cmce) and O₂ molecules.", "Magnetism: no moments survive from a start with parallel spins.", "Band gap (optB88-vdW): 2.32 eV, indirect, from a point near k = (0.39, 0.5, 0) to the zone-boundary point k = (0, 0.5, 0). The least direct gap is 2.53 eV, at the zone-boundary point k = (0, 0.5, 0). Spin–orbit coupling, which is left out, may narrow this gap. In our tests on 266 insulators with bismuth, pooled over methods from PBE and r²SCAN to hybrids and G₀W₀, it took 0.45 eV off the gap in the median, and up to 1.7. Here k is in the reciprocal axes of the conventional cell."]}, "run_times": {"this_calculation": ["VASP, optB88-vdW single point (24 atoms, 18 k-points, spin-polarised, light settings): 1.9 min on 32 vCPUs (AMD EPYC).", "The learned potential PET-OMat, finite-difference Hessian to precondition DFT's relaxation, 2 runs (24 atoms): 12 to 13 s each on 4 vCPUs (AMD EPYC).", "VASP, optB88-vdW relaxation, 2 runs (24 atoms): 5.8 min (18 k-points, 5 steps) and 11 min (64 k-points, 3 steps) on 32 vCPUs (AMD EPYC).", "VASP, optB88-vdW single point with band energies (24 atoms, 24 k-points, bands at 131 k-points): 8.9 min on 32 vCPUs (AMD EPYC).", "Together these used 15 vCPU-hours."]}}